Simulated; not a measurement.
{"formula": "LiPaF6", "space_group": "R-3", "property": "Bader charges", "method": {"name": "r²SCAN, with Bader's analysis of the density", "program": "our DFT code", "known_error": "In our tests on over 100 crystals, our DFT code's and VASP's mean charges of an element differed by 0.01 e in the median, and by about 0.3 e at most, in perchlorates, where our DFT code's match a calculation with all the electrons."}, "notes": ["A Bader charge is not an oxidation state: in a salt it's usually smaller, and in an alloy it also counts how the atoms share the space.", "Our own script averages the atoms' charges, and gives any maximum of the density on a bond between two like atoms of a non-metal or metalloid to those atoms.", "The values leave out spin–orbit coupling.", "The remaining notes are on the crystal's structure and ground state.", "Few compounds of Pa have been made, so a missing competing phase is likelier than usual.", "Where empty 5f levels set the gap, that in r²SCAN can be far narrower than a hybrid functional's, and we haven't tested it against measurement.", "With spin–orbit coupling a gap in r²SCAN is usually too narrow, so it needn't be nearer the real one than the gap without."], "values": {"mean_charges_e": {"Li": 0.93, "Pa": 3.3, "F": -0.7}, "mean_basin_volumes_Å3": {"Li": 2.9, "Pa": 15.7, "F": 15.7}}, "structure": {"cell": {"a": 5.208, "c": 14.435}, "sites": [["Li", "3a", 0, 0, 0], ["Pa", "3b", 0, 0, 0.5], ["F", "18f", 0.0338, 0.3453, 0.5844]], "relaxed_in": "r²SCAN", "starting_structure": "a calculated one from the Open Quantum Materials Database"}, "ground_state": {"method": "r²SCAN", "program": "our DFT code", "energy_above_hull_meV_per_atom": 0, "magnetic_order": "none"}, "run_times": {"this_property": ["Our DFT code, r²SCAN single point with Bader charges (8 atoms, 7×7×7 k-mesh): 17 s on 4 vCPUs (Intel Xeon)."]}}